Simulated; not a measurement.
{"formula": "Zr6CuC4", "space_group": "Cmcm", "property": "Bader charges", "method": {"name": "r²SCAN, with Bader's analysis of the density", "program": "our DFT code", "known_error": "In our tests on over 100 crystals, our DFT code's and VASP's mean charges of an element differed by 0.01 e in the median, and by about 0.3 e at most, in perchlorates, where our DFT code's match a calculation with all the electrons."}, "notes": ["Sites are numbered by element in the order of the structure's list, and are given only where an element's atoms differ by 0.05 e or more.", "A Bader charge is not an oxidation state: in a salt it's usually smaller, and in an alloy it also counts how the atoms share the space.", "Our own script averages the atoms' charges, and gives any maximum of the density on a bond between two like atoms of a non-metal or metalloid to those atoms.", "Electrons between the atoms, as in an electride, count as an atom's unless the density has a maximum there."], "values": {"mean_charges_e": {"Zr": 1.71, "Cu": -1.79, "C": -2.11}, "charges_of_unlike_sites_e": {"Zr1": 1.92, "Zr2": 1.25, "Zr3": 1.89, "Zr4": 1.64}, "mean_basin_volumes_Å3": {"Zr": 13.6, "Cu": 23.2, "C": 15.0}}, "structure": {"cell": {"a": 3.364, "b": 11.154, "c": 17.579}, "sites": [["Zr", "4a", 0, 0, 0], ["Zr", "4c", 0, 0.1588, 0.25], ["Zr", "8f", 0, 0.2754, 0.5782], ["Zr", "8f", 0, 0.4607, 0.1526], ["Cu", "4c", 0, 0.8405, 0.25], ["C", "8f", 0, 0.0892, 0.1231], ["C", "8f", 0, 0.3612, 0.0402]], "relaxed_in": "r²SCAN", "starting_structure": "a calculated one from the Alexandria database"}, "ground_state": {"method": "r²SCAN", "program": "our DFT code", "energy_above_hull_meV_per_atom": 9, "magnetic_order": "none"}, "run_times": {"this_property": ["Our DFT code, r²SCAN single point with Bader charges (22 atoms, 300 k-points): 34 s on 16 vCPUs (AMD EPYC)."]}}